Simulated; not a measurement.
{"formula": "Rb3Mn2Br2Cl5", "space_group": "I4/mmm", "property": "relaxed structure and formation energy", "method": {"name": "r²SCAN+U+rVV10 (U = 1.7 eV on Mn)", "program": "dft", "known_error": "On oxides and halides with a U in our tests, it missed measured formation enthalpies by 0.03 eV per atom and volumes by 2% on average. Its competing phases and elements may have used any of our builds. Put on one zero, their energies agreed within 0.13 meV per atom in nine of ten, but about one magnetic run in fifty ended in another state."}, "notes": ["A learned potential took the relaxation's first steps, and DFT finished it. No distortion of lower symmetry was looked for, except any that an order of spins or orbitals brings, so the crystal may be unstable against one.", "The hull is built from a list of measured and predicted phases of these elements, in the same method. Most of those were relaxed by a learned potential and then loosely by DFT, which in a few left the potential's cell as it was.", "The energies of the metals with a U, and of O₂, F₂ and Cl₂, each have a shift that is fitted to measured formation enthalpies.", "A label such as Rb1 counts that element's sites, in the structure's order.", "The formation energy is relative to bcc Rb, Mn's fitted energy, solid Br₂ and Cl₂'s fitted energy.", "Our list of phases has no other structure of this formula, so none was compared.", "Its gap is called direct or indirect in the zone of the magnetic cell, which is twice as large as the crystal's primitive cell and folds its bands.", "In our tests on five chlorides and bromides, the gap in r²SCAN with a U was up to 1.5 eV too narrow.", "r²SCAN+U+rVV10 can choose the wrong magnetic order, or give one to a crystal that really has none."], "structure": {"cell": {"a": 5.044, "c": 26.771}, "sites": [["Rb", "2a", 0, 0, 0], ["Rb", "4e", 0, 0, 0.1779], ["Mn", "4e", 0, 0, 0.4046], ["Br", "4e", 0, 0, 0.3052], ["Cl", "2b", 0, 0, 0.5], ["Cl", "8g", 0, 0.5, 0.0921]], "relaxed_in": "r²SCAN+U+rVV10 (U = 1.7 eV on Mn)", "before_relaxation": {"source": "a calculated one from the Alexandria database", "space_group": "I4/mmm", "cell": {"a": 5.116, "c": 27.306}, "sites": [["Rb", "2a", 0, 0, 0], ["Rb", "4e", 0, 0, 0.1779], ["Mn", "4e", 0, 0, 0.4057], ["Br", "4e", 0, 0, 0.308], ["Cl", "2b", 0, 0, 0.5], ["Cl", "8g", 0, 0.5, 0.092]]}}, "values": {"formation_energy_eV_per_atom": -1.91, "energy_above_hull_meV_per_atom": 0, "band_gap_eV": 4.55, "gap_is_direct": false, "least_direct_gap_eV": 4.66, "density_g_per_cm3": 3.43, "volume_Å3_per_atom": 28.38, "magnetic_order": "antiferromagnetic", "kind_of_order_is_decided_in_this_method": true, "net_moment_μB_per_formula_unit": 0.0, "dimensions_of_bonding": 3, "is_polar": false, "nearest_neighbours_Å": {"Mn–Cl": 2.52, "Mn–Br": 2.66, "Rb–Br": 3.41, "Rb–Cl": 3.41}, "neighbours": {"Rb1": "12 Cl (8 at 3.53 and 4 at 3.57 Å) [RbCl₁₂ cuboctahedron]", "Rb2": "5 Br (1 at 3.41 and 4 at 3.60 Å) and 4 Cl at 3.41 Å", "Mn": "5 Cl (4 at 2.52 and 1 at 2.55 Å) and 1 Br at 2.66 Å [MnCl₅Br octahedron]", "Br": "1 Mn at 2.66 Å and 5 Rb (1 at 3.41 and 4 at 3.60 Å)", "Cl1": "2 Mn at 2.55 Å (180° apart) and 4 Rb at 3.57 Å", "Cl2": "2 Mn at 2.52 Å (176° apart) and 4 Rb (2 at 3.41 and 2 at 3.53 Å)"}, "lowest_mixture_of_other_formulas": [{"formula": "RbMnCl3", "space_group": "P6_3/mmc", "share_of_atoms": 0.694, "formation_energy_eV_per_atom": -1.933, "structure_is_from": "the Materials Project"}, {"formula": "Rb4MnBr6", "space_group": "R-3c", "share_of_atoms": 0.306, "formation_energy_eV_per_atom": -1.812, "structure_is_by_analogy": true}], "energy_above_that_mixture_meV_per_atom": -14}, "notes_on_the_results": {"notes": ["Through its 1 Br and 5 Cl, Mn shares corners with 5 Mn (Mn–Cl–Mn 176 to 180°). That count leaves out Rb.", "The relaxed crystal is itself among the listed phases, one from Alexandria.", "Occupations of the d shells' natural orbitals, out of 1 for each spin, with U = 1.7 eV on Mn: Mn, majority 1.00 × 3, 0.99 × 2 and minority 0.10 × 2, 0.03 × 3."]}, "run_times": {"relaxation_and_ground_state": ["The learned potential PET-OMat, first guess at the structure, which DFT may not use (12 atoms): 9 s on 4 vCPUs (AMD EPYC).", "r²SCAN+U+rVV10 single point, 7 runs (spin-polarised): from 10 s (12 atoms, 25 k-points, light settings) to 29 s (24 atoms, 16 k-points, light settings) on 4 vCPUs (Intel Xeon), summing to 2.0 min.", "r²SCAN+U+rVV10 single point, 6 runs (spin-polarised): from 5 s (24 atoms, 16 k-points, light settings) to 35 s (24 atoms, 64 k-points) on 16 vCPUs, summing to 1.8 min.", "r²SCAN+U+rVV10 relaxation (12 atoms, 25 k-points, spin-polarised, 5 steps): 8 s on 16 vCPUs (Intel Xeon).", "r²SCAN+U+rVV10 single point with band energies, 4 runs (24 atoms, 64 k-points, spin-polarised): from 27 s (bands at 23 k-points) to 76 s (bands at 29 k-points) on 16 vCPUs (Intel Xeon), summing to 3.1 min.", "Together these used 89 vCPU-minutes."]}}